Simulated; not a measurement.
{"property": "adsorption energy", "adsorbate": "benzotriazole", "adsorbate_name": "benzotriazole", "adsorbate_formula": "C6H5N3", "surface": "TiN(111), with a full layer of O in the places of the next N, and H on one O in three", "series": ["Adsorption of aromatic rings on TiN(111), with a full layer of O in the places of the next N, and H on one O in three, changing the ring", "Adsorption of benzotriazole on the metals, nitrides and oxides that meet in selective deposition, changing the surface", "Adsorption of benzotriazole on TiN(111), changing how the surface is ended"], "definition": "The energy of the slab with one adsorbate, less those of the relaxed clean slab and the free adsorbate, so that a negative one means binding. It has no zero-point, thermal or spin–orbit term.", "method": "Plane-wave PAW DFT, with a dipole correction and Gaussian smearing of 0.2 eV, extrapolated to none. r²SCAN+rVV10 relaxed the slabs at a cutoff of 570 eV with a shifted 2×2 mesh, and their energies are single points with a shifted 3×3 mesh. rev-vdW-DF2 and vdW-DF2 each relaxed the lowest structure and its references again, with no search of its own (so a looser form may be lower in it) and with the slab scaled to its own lattice, at 510 eV (570 for vdW-DF2). The free adsorbate is in a box, at Γ with 0.01 eV of smearing, relaxed from a conformer that the learned potential OrbMol chose. The DFT code's cutoffs are the middle of a smooth edge, and its single points have its search for lower electronic states. The slab's runs have no spin.", "slab": "The slab was cut from the bulk crystal, with 7 atomic layers, of which 4 are Ti. The lowest 3 are held at the bulk's places. A held layer of O covers its back. Its cell has 48 Ti, 36 N, 24 O and 4 H, and one adsorbate on one side, which is 1.08 per nm².", "search": "The learned potential PET-MAD with D3 and another learned potential proposed poses from 240 starts and 52 further moves. DFT took a few steps in 10 trials, and went on to relax 4. The search was for the whole molecule, and didn't look for its reactions, whose products may lie much lower. Starts were put in contact, so a barrier may lie between the gas and a structure here.", "known_errors": "This sort of face wasn't checked against measurements. On others r²SCAN+rVV10 mostly bound small adsorbates too strongly, with mean errors of 23% for atoms, radicals and CO on bare metals, 31% for other molecules there and 41% on bare conducting compounds. Against the RPA on its own structures, on Cu, Ru, Mo and TiN, r²SCAN+rVV10 bound molecules more strongly by 0.42 eV on average (44%, in 38 cases), and atoms and radicals by 0.45 eV (12%, in 17). rev-vdW-DF2 did so by 21% and 13%. In 70 random cases, two searches that were at least as thorough as this one differed by over 0.05 eV in five (by up to 1.2 eV, or about 50%), and in a sixth only one of them found a minimum with the molecule whole. So a lower structure is missed in a few per cent or more. In 25 cases, 1.3 to 2 times the area moved the energy by 0.02 eV on average (1%), and 0.19 at most. On ten metallic faces two more held layers moved CO's and O's energies by 0.06 eV on average (2%), and by 0.13 at most.", "notes": ["The full, ordered layer is an idealised ending."], "adsorption_energy_eV": {"r²SCAN+rVV10": -1.04, "rev-vdW-DF2": -0.97, "vdW-DF2": -0.88}, "agreement": "The 3 functionals agree on the sign. They span 0.16 eV, or 15% of r²SCAN+rVV10's value.", "log10_of_the_desorption_rate_per_s": {"about": "Only an estimate, which takes the binding energy for the barrier. Its prefactor of 1e16 per second is assumed, and could be off by two or three powers of ten. Each 0.1 eV of error in the energy is about another, and r²SCAN+rVV10 mostly binds too strongly, so the true rate is probably higher, and may lie outside the range. A reaction may come first.", "150 °C": {"r²SCAN+rVV10": 4, "range_over_the_functionals": [4, 6]}, "300 °C": {"r²SCAN+rVV10": 7, "range_over_the_functionals": [7, 8]}}, "in_r²SCAN+rVV10": {"geometry": {"about": "A bond here is a distance within 0.4 Å of the sum of two covalent radii, or 0.3 Å with H.", "binding": "No atom of it is within bonding distance of the surface. It donates 1 hydrogen bond and accepts 1 hydrogen bond.", "hydrogen_bonds_ang": [{"adsorbate N–H···O": 1.78}, {"surface O–H···N": 1.82}], "height_of_its_lowest_N_over_the_outermost_O_ang": 2.43, "its_most_changed_bonds_free_and_adsorbed_ang": {"N–H": [[1.005, 1.029]]}, "largest_move_in_the_slab_but_for_H_ang": {"Ti": 0.04}, "shortest_distance_to_its_periodic_images_ang": 5.08}, "parts_of_the_energy_eV": {"straining_the_slab": 0.08, "straining_the_adsorbate": 0.1, "between_its_periodic_images_without_the_slab": -0.04, "joining_the_two_in_those_shapes": -1.18}, "rVV10's_term_within_the_whole_eV": -0.43, "bader_charges_e": {"net_on_the_adsorbate's_atoms": 0.04, "at_its_closest_bonds_before_and_after": {"adsorbate H (which had bonds to 1 N)": [0.45, 0.52], "surface O (which had bonds to 3 Ti)": [-1.23, -1.27], "surface H (which had bonds to 1 O)": [0.61, 0.64], "adsorbate N (which had bonds to 2 N)": [-0.05, -0.11]}}, "dipole_of_the_free_adsorbate_debye": 4.06, "work_function_clean_and_covered_eV": [3.53, 3.64], "structure": {"about": "In Å, from the slab's nearest atom, with z along the outward normal.", "cell_ang": [[10.347, 0.0, 0.0], [-5.174, 8.961, 0.0], [0.0, 0.0, 31.0]], "adsorbate": ["C -1.78 3.95 4.03", "C -0.45 3.71 3.60", "C -0.07 2.49 3.07", "C -1.07 1.53 2.95", "N -1.10 0.27 2.45", "N -2.36 -0.21 2.51", "N -3.14 0.64 3.09", "C -2.39 1.75 3.38", "C -2.76 2.98 3.94", "H -2.03 4.92 4.43", "H 0.28 4.50 3.70", "H 0.96 2.29 2.78", "H -0.48 -0.10 1.72", "H -3.77 3.16 4.27"], "nearest_atoms_of_the_slab": ["O 0.00 0.00 0.00", "H -2.64 -1.27 1.06", "H -0.07 3.05 1.05", "O -2.60 -1.47 0.09", "O -0.02 3.01 0.08", "Ti -1.70 0.07 -1.06", "O -2.59 1.50 -0.03", "O 2.58 1.50 -0.01", "Ti 0.78 -1.49 -1.05", "O 0.00 -2.97 -0.01", "Ti 0.90 1.45 -1.04", "H 2.62 -1.51 1.06", "H -5.16 2.96 1.06", "O 2.58 -1.49 0.10", "O -5.18 0.01 -0.02"]}}, "as_the_other_functionals_relaxed_it": {"rev-vdW-DF2": {"lattice_longer_by_percent": 0.1, "distance_from_its_C_to_H_ang": 2.13}, "vdW-DF2": {"lattice_longer_by_percent": 2.5, "distance_from_its_C_to_H_ang": 2.25}}, "orbital_levels_from_the_vacuum_eV": {"about": "An empty level within 1.2 eV of the vacuum is left out.", "r²SCAN+rVV10": {"free_adsorbate": {"highest_filled": -6.32, "lowest_empty": -2.14}}}, "runs_below": "They are those on the slab with its adsorbate, and any that ran out of memory. The references' had like inputs, and are left out with their warnings. The first steps were stopped after six on purpose, which the DFT code can call a failure.", "run_times": ["relaxations with a learned potential, and not DFT (126 atoms): 52 s on one shared H100.", "search for poses with the learned potential PET-MAD-S 1.6.0 and D3 (126 atoms): 1,946 s on 16 vCPUs (AMD EPYC).", "r²SCAN+rVV10 first steps from several poses in the DFT code, 3 runs (126 atoms): 692 to 1,742 s each on 8 vCPUs (AMD EPYC).", "r²SCAN+rVV10 relaxation, 4 runs (126 atoms): 1,120 to 1,219 s each on 8 vCPUs (AMD EPYC).", "run in the DFT code that needed more memory, 2 runs: 444 to 722 s each on 8 vCPUs (AMD EPYC).", "r²SCAN+rVV10 single point (126 atoms): 450 s on 16 vCPUs (AMD EPYC).", "r²SCAN+rVV10 single point, 2 runs (126 atoms): 567 to 606 s each on 8 vCPUs (AMD EPYC).", "rev-vdW-DF2 relaxation (126 atoms): 799 s on 8 vCPUs (AMD EPYC).", "rev-vdW-DF2 single point (126 atoms): 149 s on 8 vCPUs (AMD EPYC).", "vdW-DF2 relaxation (126 atoms): 908 s on 8 vCPUs (AMD EPYC).", "vdW-DF2 single point (126 atoms): 96 s on 16 vCPUs (AMD EPYC)."]}